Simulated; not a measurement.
{"formula": "Ag2Al2Te3S", "space_group": "C2", "property": "point defect", "of": {"defect": "N on Te's site", "site": ["Te", "2a", 0, 0.7032, 0]}, "method": {"name": "HSE06 supercell at one k-point, with the atoms held where r²SCAN+rVV10 left them after a search in PBEsol, and corrected for its size", "program": "VASP 6.6.1, with our DFT code for the band gap and the permittivities, and pydefect 0.10.1 for the correction", "known_error": "Only two deep acceptors' levels were checked, which were 0.06 and 0.13 eV deeper than measured."}, "notes": ["Only the nearest neighbours are listed, so longer bonds may be left out.", "A shallow level's depth isn't the hybrid's own, since the model takes its mass and permittivity from the study in r²SCAN.", "The remaining notes are on the crystal's structure and ground state.", "r²SCAN+rVV10 puts Cu's and Ag's filled d levels too high, so such a compound's gap is typically 0.6 to 1.1 eV too narrow, and can close."], "caution": "Some of these results are doubtful; see the notes after them.", "structure": {"cell": {"a": 12.931, "b": 6.252, "c": 6.12, "beta": 116.75}, "sites": [["Ag", "4c", 0.1121, 0, 0.8313], ["Al", "4c", 0.1183, 0.4647, 0.3849], ["Te", "2a", 0, 0.7032, 0], ["Te", "4c", 0.2476, 0.2207, 0.2635], ["S", "2b", 0, 0.2751, 0.5]], "relaxed_in": "r²SCAN+rVV10", "starting_structure": "a calculated one, made by putting other elements into a structure from the Materials Project or the Crystallography Open Database and relaxing it with the learned potential PET-OMat"}, "values": {"host_band_gap_eV": 2.15, "stable_charges": [0, -1], "transition_levels": [{"charges": "0/-1", "above_valence_band_eV": 0.07, "below_conduction_band_eV": 2.09, "kind": "shallow acceptor"}]}, "ground_state": {"method": "r²SCAN+rVV10", "program": "our DFT code", "energy_above_hull_meV_per_atom": 37, "magnetic_order": "none"}, "notes_on_the_results": {"notes": ["Charges from +1 to −1 were calculated, in a supercell of 48 atoms whose images lie 11.5 Å apart. There, at one mean-value k-point, away from Γ, VASP relaxed nine defect structures with PBEsol, and then, with r²SCAN+rVV10, the best at each charge that the defect held. A relaxation stops, often at its first step in the second functional, once it is predicted to gain under 4 meV more in the first or 8 meV in the second, and that gain is counted. One that runs out of steps may have up to 50 meV left. The size correction (after Kumagai and Oba) uses a static permittivity of 8.9 to 9.5 by axis. Of two sites it is on the one that is lowest at a charge of −1, by 0.05 eV in PBEsol. Its other charges were started only there, and on another site its levels may differ.", "VASP then ran HSE06 on two of the defect's structures and on the perfect cell, with the atoms held. Those are the states that were stable in r²SCAN or might become so, and the hybrid hasn't tested any other charge. The valence-band top is the perfect cell's highest level, moved by r²SCAN's step from its k-point to the true top, and the gap of 2.2 eV is HSE06's by our DFT code. These values leave out spin–orbit coupling, which narrows the ground state's gap by 0.09 eV.", "As the Fermi level rises through the gap, the defect's charge goes from 0 to −1. (0/−1) is shallow: no deeper state of its hole was found, and a hydrogen-like model with a calculated band mass of 0.42 free-electron masses binds it by roughly 0.067 eV. No positive state was found to be stable in the gap.", "Counting from the valence-band top, the study from r²SCAN+rVV10's energies, in the same gap, has (0/−1) shallow, about 0.067 eV from the valence-band top by a hydrogen-like model.", "At a charge of −1, it has 2 Al at 1.82 Å and 2 Ag at 2.23 Å, where Te had 2 Al at 2.62 Å and 2 Ag at 2.82 Å, and lies 0.7 Å off the site, and 2 Ag atoms have moved 1.3 Å towards the defect's site.", "In HSE06 some of the charge is in a band at a charge of 0, so that state is left out.", "These further numbers aren't settled. A state at a charge of 0 isn't counted, since some of the charge is in a band. If it is counted, then by HSE06's own states, at 0 and −1, (0/−1) lies 0.08 eV above the valence-band top. The energy of so spread a hole depends on the cell. At its one k-point, the perfect crystal's highest filled level lies 0.19 eV below the valence-band top, and the hole gains up to 0.10 eV by exchange with itself."]}, "run_times": {"this_property": ["Our DFT code, r²SCAN single point, 2 runs (8 atoms): 8 s (48 k-points) and 11 s (180 k-points) on 4 vCPUs.", "Our DFT code, r²SCAN single point with band energies, 3 runs (8 atoms): from 8 s (48 k-points, bands at 5 k-points) to 20 s (48 k-points, bands at 106 k-points) on 4 vCPUs, summing to 36 s.", "Our DFT code, HSE06 single point with band energies (8 atoms, 50 k-points, bands at 4 k-points): 2.2 min on 16 vCPUs (AMD EPYC).", "Our DFT code, r²SCAN DFPT Γ-point phonons, permittivity and Born charges with their ground state (8 atoms, 72 k-points, further k-points of its own for the field's response): 76 s on 16 vCPUs (Intel Xeon).", "pydefect, finite-size charge corrections, 9 runs: 2 s each on 4 vCPUs (AMD EPYC), summing to 18 s.", "Its runs, timed or not, include those on the perfect crystal, and the semilocal search for the defect's structures."]}}